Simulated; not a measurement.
{"formula": "VCrAl", "space_group": "P3m1", "property": "plasma frequency and Fermi velocity", "method": {"name": "r²SCAN", "program": "The DFT code and BoltzTraP2 26.3.1", "known_error": "In our tests on 28 metals, its plasma frequencies missed the measured ones by 13% in the median and were mostly too high, most of all in the magnets Fe and FeSn, at 1.7 and 2.6 times the measured."}, "notes": ["BoltzTraP2 interpolated the bands from 724 irreducible k-points. The sums over the Fermi surface are at 300 K, without spin–orbit coupling. The plasma frequency is Drude's, unscreened. All electrons are taken to have one mean free path λ, which isn't calculated. Correlations that make electrons heavier are left out.", "These are the figures of the magnetic order that is given, and can change much with that order.", "The remaining notes are on the crystal's structure and ground state.", "r²SCAN puts the magnetic metals Cr, Fe and Co too low in energy beside many of their compounds, so one that has been made can seem unstable, most of all where that element is among its competing phases.", "r²SCAN can give a metal moments that are too large, or that the real one lacks, and can choose the wrong order."], "caution": "The crystal's structure or ground state is in some doubt; see the notes after the results.", "values": {"plasma_frequency_eV": 2.57, "rms_fermi_velocity_1e5_m_per_s": 3.01, "resistivity_times_mean_free_path_1e-16_ohm_m2": 24.8, "lowest_plasma_frequency_eV": 2.51, "highest_plasma_frequency_eV": 2.59, "resistivity_times_mean_free_path_along_best_axis_1e-16_ohm_m2": 20.6, "resistivity_times_mean_free_path_along_worst_axis_1e-16_ohm_m2": 27.6}, "structure": {"cell": {"a": 4.248, "c": 2.627}, "sites": [["V", "1a", 0, 0, 0], ["Cr", "1b", "1/3", "2/3", 0.2475], ["Al", "1c", "2/3", "1/3", 0.6141]], "relaxed_in": "r²SCAN", "starting_structure": "a calculated one from the Alexandria database"}, "ground_state": {"method": "r²SCAN", "program": "dft", "energy_above_hull_meV_per_atom": 66, "magnetic_order": "antiferromagnetic"}, "notes_on_the_results": {"notes": ["The plasma frequency is 2.59 eV in the ab plane and 2.51 along c, with a root mean square of 2.57. On their own k-mesh, these sums have 0.38 states per eV and atom at the Fermi level.", "The resistivity times λ is 27.6 × 10⁻¹⁶ Ω m² in the ab plane and 20.6 along c, with a harmonic mean of 24.8.", "The remaining notes are on the crystal's structure and ground state.", "Another structure of this formula, one from OQMD in space group I4mm, lies 43 meV per atom below the crystal."]}, "run_times": {"this_property": ["r²SCAN single point with band energies, 5 runs (6 atoms, 1,152 k-points, spin-polarised): from 8 s (bands at 306 k-points) to 26 s (bands at 320 k-points) on 16 vCPUs, summing to 92 s.", "BoltzTraP2, band interpolation and Boltzmann transport, 3 runs (6 atoms, 8 bands): from 5 s (101 irreducible k-points) to 6 s (724 irreducible k-points) on 4 vCPUs (AMD EPYC), summing to 16 s.", "Together these used 26 vCPU-minutes."]}}